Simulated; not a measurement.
{"fragment": "Al(CH2CHCH2)(C2H5)", "formula": "AlC5H10", "face": "NiAl(110)", "about": "Part of a network of reactions for the thermal atomic layer deposition of NiAl on itself. The slab was cut from the crystal at rev-vdW-DF2's lattice (a = 2.881 Å), and is 6.2 Å thick, with its lowest 50% of atoms held and Al and Ni outermost. In rev-vdW-DF2 it had the lowest surface energy of 8 endings of 5 low-index faces that aren't polar, each in its smallest cell, at chemical potentials midway between those of the film's equilibria with its two neighbouring solids. In rev-vdW-DF2's tests of this slab with Cl, CO and an adatom, a finer k-mesh than the energies' moved an energy of adsorption by up to 0.02 eV (1.2%), a wider cell (where the site was the same) by 0.01 eV (1.1%), and more held layers by 0.04 eV (2.9%), where the percentages are of those energies' mean size.", "method": "Plane-wave PAW DFT. rev-vdW-DF2 made the structures and vibrations, from starts that learned potentials proposed, and r²SCAN+rVV10, optB88-vdW and RPBE are single points on those structures. optB88-vdW is close kin to rev-vdW-DF2, so their agreement shows little, and RPBE has no dispersion, so it binds large fragments too weakly. A star marks what is adsorbed. Each fragment is alone in its cell on a clean face, where a film that grows is crowded and rough. Energies are electronic, with no zero-point energy unless they say so. The slab is Al32Ni32, with its lowest 32 atoms held, in a cell of 0.94 nm² by 25 Å, with a dipole correction. Its k-mesh is 2×2 shifted for structures and 3×3 for energies, which are extrapolated from a Gaussian smearing of 0.2 eV. Each energy had a search for lower electronic states. rev-vdW-DF2's also tested for a magnet, and the other methods have spin only where it found one. Free molecules and solids were relaxed in rev-vdW-DF2 too, in cells and meshes of their own, and each method has one cutoff for them and the slab. Atoms count as bonded within 1.22 times the sum of their covalent radii plus 0.1 Å, and hollows of different stacking aren't told apart. Wavenumbers are with the slab held still, so by the reduced mass the stretch of a bond to one of its atoms is too low, by up to about half where that atom is much the lighter.", "search": "The learned potential PET-MAD relaxed 112 starts, which were made by docking it at random sites. It then tried 96 changes to the lowest. Another learned potential relaxed 144 more starts. DFT relaxed 5 of the proposed structures.", "known_errors": ["Against 9 binding energies of H, O and small molecules on Ru, Rh and Ir, derived from measurements, the mean absolute error was 0.33 eV (29% of the mean size) in rev-vdW-DF2, 0.49 (43%) in r²SCAN+rVV10, 0.33 (29%) in optB88-vdW and 0.29 (25%) in RPBE. In rev-vdW-DF2, all of them were too strong. RPBE's error is mostly that of NH₃ and two alkanes, which it binds too weakly or not at all. In rev-vdW-DF2, 7 differences between them of over 0.2 eV (0.61 on average) were 25% off, and 100% had the right sign. So rev-vdW-DF2 missed our pass mark (0.2 eV and 25%, with differences under 50% off and 85% right in sign). Trends between faces are barely tested. No measured case had a halogen, a precursor or a large ligand, or was on Mo or a compound.", "In all 26 whole reactions that were checked against tabulated enthalpies (of metal halides, carbonyls and RuO₄), all four methods put the way from the gaseous precursor to the film too far uphill, by a mean 1.6 to 1.9 eV a molecule (47% to 57% of the mean size). Their spread doesn't show this error, and how it's shared among the steps is unknown.", "A random 75 early fragments were searched again, about three times as hard and from another seed. In rev-vdW-DF2 that found a state over 0.1 eV lower (3% of a mean formation energy) in 6 of them, by at most 0.8 eV. The larger ones among them had had about 50 to 65 starts on PET-MAD, where later ones have 112."], "formation_energy_eV": {"reaction": "Al(solid) + 5 CH4(g) → Al(CH2CHCH2)(C2H5)* + 5 H2(g)", "rev-vdW-DF2": 3.28, "r²SCAN+rVV10": 3.64, "optB88-vdW": 3.07, "RPBE": 4.77, "range": "1.70 eV, 46% of their mean size (0.57 eV without RPBE)", "signs": "agree"}, "in_rev-vdW-DF2": {"bonded": "Al to 2 Al and 2 Ni; C to 1 Al", "bonds_to_the_slab_Å": {"Al1–Ni(s)": [2.43, 2.55], "Al1–Al(s)": [2.87, 2.94], "C9–Al(s)": [2.35]}, "own_bonds_Å": {"Al1–C2": 2.01, "C2–C5": 1.53, "C9–C12": 1.38, "Al1–C14": 2.09, "C12–C14": 1.43}, "bader_charge_e": 0.35, "bader_charges_e": {"Al1": 1.81, "C2": -0.64, "C5": 0.02, "C9": -0.35, "C12": -0.03, "C14": -0.52}, "work_function_eV": {"clean": 4.89, "with_it": 4.27}, "d_band_centre_of_the_bonded_atoms_when_clean_eV": -1.53, "largest_move_of_a_slab_atom_Å": 0.23, "wavenumbers_cm-1": "35 52 72 81 95 126 134 161 181 193 232 265 315 404 459 541 595 643 725 792 883 920 925 949 969 990 1011 1144 1201 1205 1253 1360 1367 1388 1428 1437 1449 1518 2894 2907 2943 2948 2960 2968 3002 3008 3024 3095", "poses_and_their_eV_above_it_on_the_structures_mesh": [["Al to 2 Al and 2 Ni; C to 1 Al", 0.0], ["Al to 2 Al and 2 Ni; C to 1 Al", 0.04], ["Al to 2 Al and 2 Ni; C to 1 Al; C to 1 Ni (×2)", 0.07], ["Al to 2 Al and 2 Ni; C to 1 Ni", 0.09]], "structure_Å": "Al1 0.00 0.00 1.93; C2 -0.91 1.29 3.18; H3 -1.04 2.28 2.72; H4 -0.20 1.43 4.02; C5 -2.26 0.78 3.71; H6 -2.67 1.45 4.49; H7 -2.19 -0.22 4.16; H8 -3.02 0.73 2.91; C9 0.18 -3.73 2.55; H10 0.56 -4.75 2.44; H11 -0.87 -3.64 2.83; C12 1.07 -2.71 2.86; H13 2.13 -2.91 2.66; C14 0.72 -1.40 3.31; H15 1.55 -0.85 3.78; H16 -0.18 -1.38 3.95; Al(s) 1.85 -1.10 -0.06; Al(s) -1.59 1.30 -0.08; Ni(s) -0.69 -1.04 -0.16; Ni(s) 0.94 1.20 -0.12; Al(s) 0.13 -3.41 0.23"}, "run_times": ["a search for a fragment's poses with the learned potential PET-MAD (80 atoms): 793 s on 16 vCPUs (AMD EPYC).", "relaxations with a learned potential, and not DFT (80 atoms): 41 s on one shared H100.", "rev-vdW-DF2 relaxation of a slab, 6 runs (64 to 80 atoms): 23 to 142 s each on 16 vCPUs (AMD EPYC).", "rev-vdW-DF2 single point on a slab, with a search for lower electronic states, 3 runs (64 to 80 atoms): 12 to 166 s each on 16 vCPUs (AMD EPYC).", "r²SCAN+rVV10 single point on a slab, with a search for lower electronic states, 2 runs (64 to 80 atoms): 68 to 106 s each on 16 vCPUs (AMD EPYC).", "optB88-vdW single point on a slab, with a search for lower electronic states, 2 runs (64 to 80 atoms): 25 to 32 s each on 16 vCPUs (AMD EPYC).", "RPBE single point on a slab, with a search for lower electronic states, 2 runs (64 to 80 atoms): 17 to 30 s each on 16 vCPUs (AMD EPYC).", "rev-vdW-DF2 force constants of an adsorbate by finite differences in the DFT code, 3 runs (80 atoms): 274 to 458 s each on 16 vCPUs (AMD EPYC)."]}